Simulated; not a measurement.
{"formula": "K2MgZr2S6", "space_group": "C2/m", "property": "electric field gradients and quadrupole couplings", "method": {"name": "r²SCAN+rVV10", "program": "dft", "known_error": "In our tests on 74 crystals, 83 quadrupole couplings of various elements lay typically 10% from the measured ones, and within 25% four times in five, though small ones can be far off."}, "notes": ["The gradients are for atoms at rest. Vzz is the tensor's principal value of largest size. A coupling is the size of eQVzz/h, for the isotope's tabulated quadrupole moment Q (Stone, IAEA, INDC(NDS)-0833, 2021). A site's number counts its element's sites in the structure's order.", "The remaining notes are on the crystal's structure and ground state.", "The gap in r²SCAN+rVV10 is typically 20 to 30% too narrow, by our tests."], "values": {"sites": {"K": {"Vzz_1e21_V_per_m2": -2.27, "asymmetry": 0.08, "isotope": "39K", "quadrupole_coupling_size_MHz": 3.31, "highest_NQR_line_MHz": 1.66}, "Mg": {"Vzz_1e21_V_per_m2": -0.118, "asymmetry": 0.33, "Vzz_axis": "towards a neighbouring S", "isotope": "25Mg", "quadrupole_coupling_size_MHz": 0.57, "highest_NQR_line_MHz": 0.168}, "Zr": {"Vzz_1e21_V_per_m2": 0.195, "asymmetry": 0.77, "isotope": "91Zr", "quadrupole_coupling_size_MHz": 0.83, "highest_NQR_line_MHz": 0.228}, "S1": {"Vzz_1e21_V_per_m2": 0.42, "asymmetry": 0.32, "isotope": "33S", "quadrupole_coupling_size_MHz": 0.71, "highest_NQR_line_MHz": 0.361}, "S2": {"Vzz_1e21_V_per_m2": 0.46, "asymmetry": 0.56, "isotope": "33S", "quadrupole_coupling_size_MHz": 0.766, "highest_NQR_line_MHz": 0.402}}}, "structure": {"cell": {"a": 6.472, "b": 11.231, "c": 7.705, "beta": 105.94}, "sites": [["K", "4g", 0, 0.1643, 0], ["Mg", "2c", 0, 0, 0.5], ["Zr", "4h", 0, 0.3334, 0.5], ["S", "4i", 0.277, 0, 0.3071], ["S", "8j", 0.2329, 0.1696, 0.693]], "relaxed_in": "r²SCAN+rVV10", "starting_structure": "a calculated one from the Alexandria database"}, "ground_state": {"method": "r²SCAN+rVV10", "program": "dft", "energy_above_hull_meV_per_atom": 0, "magnetic_order": "none"}, "run_times": {"this_property": ["r²SCAN+rVV10 single point with electric field gradients (11 atoms, 180 k-points): 9 s on 16 vCPUs (Intel Xeon)."]}}